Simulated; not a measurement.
{"formula": "Ba3Ir2H12", "space_group": "P-3m1", "property": "dielectric response", "method": {"name": "r²SCAN perturbation theory, at 0 K", "program": "dft", "known_error": "In our tests against measurements, in r²SCAN, electronic permittivities under 5, in transition metals' compounds, were typically 10% off (4 crystals), and static ones under 20 were 4% off (85, mostly measured at room temperature)."}, "notes": ["The indices and the reflectance, at normal incidence, hold well below the gap and above the vibrations, and the polarisability is by Clausius and Mossotti's relation. A single permittivity is a mean over directions, and the single index and the reflectance follow from the mean electronic permittivity. The principal indices are listed lowest first, and the birefringence is their spread.", "Tensors have x along a and y in the plane of a and b, and a Born tensor is that of the atom at its site's listed position, with a row for each direction of the field. An element's sites are numbered in the structure's order.", "The listed frequencies are harmonic, at Γ and transverse, with each degenerate set given once. Stability away from Γ wasn't calculated.", "The values leave out spin–orbit coupling.", "The remaining notes are on the crystal's structure and ground state.", "The gap in r²SCAN is typically 20 to 30% too narrow, by our tests.", "With spin–orbit coupling a gap in r²SCAN is usually too narrow, so it needn't be nearer the real one than the gap without."], "values": {"static_permittivity": 13.0, "electronic_permittivity": 3.91, "ionic_permittivity": 9.07, "refractive_index": 1.98, "principal_refractive_indices": [1.964, 1.983, 1.983], "birefringence": 0.019, "reflectance_below_the_gap": 0.108, "electronic_polarisability_Å3_per_formula_unit": 27.1, "static_permittivity_tensor": [[12.6, 0, 0], [0, 12.6, 0], [0, 0, 13.8]], "electronic_permittivity_tensor": [[3.93, 0, 0], [0, 3.93, 0], [0, 0, 3.86]], "born_charges_e": [{"site": "Ba1", "mean": 2.63, "tensor": [[2.71, 0, 0], [0, 2.71, 0], [0, 0, 2.45]]}, {"site": "Ba2", "mean": 2.39, "tensor": [[2.44, 0, 0], [0, 2.44, 0], [0, 0, 2.29]]}, {"site": "Ir", "mean": -1.72, "tensor": [[-1.72, 0, 0], [0, -1.72, 0], [0, 0, -1.73]]}, {"site": "H1", "mean": -0.37, "tensor": [[-0.52, 0.25, -0.47], [0.25, -0.23, 0.27], [-0.48, 0.28, -0.36]]}, {"site": "H2", "mean": -0.29, "tensor": [[-0.53, 0.37, -0.47], [0.37, -0.1, 0.27], [-0.46, 0.27, -0.24]]}], "infrared_active_frequencies_cm-1": [53, 68, 111, 119, 395, 749, 791, 821, 869, 939, 1640, 1660, 2031, 2049], "permittivity_that_each_adds": [3.43, 2.72, 0.45, 2.06, 0.0, 0.0, 0.03, 0.0, 0.02, 0.0, 0.23, 0.11, 0.0, 0.0], "other_optical_frequencies_cm-1": [47, 90, 112, 121, 391, 492, 494, 741, 791, 824, 879, 899, 899, 939, 1672, 1740, 2046, 2055], "highest_polar_longitudinal_frequency_cm-1": 2049}, "structure": {"cell": {"a": 5.48, "c": 8.887}, "sites": [["Ba", "1a", 0, 0, 0], ["Ba", "2d", "1/3", "2/3", 0.3592], ["Ir", "2d", "1/3", "2/3", 0.7596], ["H", "6i", 0.1867, 0.8133, 0.6528], ["H", "6i", 0.4733, 0.5267, 0.8716]], "relaxed_in": "r²SCAN", "starting_structure": "a calculated one from the Materials Project"}, "ground_state": {"method": "r²SCAN", "program": "dft", "energy_above_hull_meV_per_atom": 0, "magnetic_order": "none"}, "notes_on_the_results": {"notes": ["Of the 9.07 that the ions add to the mean permittivity, 3.43 comes from the vibration at 53 cm⁻¹ (kinetic energy 90% Ba and 10% Ir), 2.72 from that at 68 cm⁻¹ (65% Ba and 34% Ir) and 2.06 from that at 119 cm⁻¹ (59% Ba and 40% Ir). The polar vibrations' mean frequency, weighted by what each adds and taken over inverse squares, is 68 cm⁻¹.", "The lowest optical vibration's kinetic energy is 66% Ir and 33% Ba, and the highest one's 100% H.", "The structure's symmetry forbids piezoelectricity."]}, "run_times": {"this_property": ["r²SCAN DFPT Γ-point phonons, permittivity and Born charges with their ground state (17 atoms, 75 k-points, further k-points of its own for the field's response): 15 s on 16 vCPUs (AMD EPYC)."]}}